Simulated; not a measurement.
{"property": "adsorption energy", "adsorbate": "HfF4", "adsorbate_name": "hafnium tetrafluoride", "adsorbate_formula": "F4Hf", "surface": "Ru(0001), with a quarter layer of O in hcp hollows (2×2)", "series": ["Adsorption of compounds of Hf on Ru(0001), with a quarter layer of O in hcp hollows (2×2), changing the ligands", "Adsorption of the compounds MF4 on Ru(0001), with a quarter layer of O in hcp hollows (2×2), changing the central atom M", "Adsorption of HfF4 on metals with adsorbed O, changing the metal, with its usual cover of O", "Adsorption of HfF4 on the metals, nitrides and oxides that meet in selective deposition, changing the surface", "Adsorption of HfF4 on Ru(0001), changing how the surface is ended"], "definition": "The energy of the slab with one adsorbate, less those of the relaxed clean slab and the free adsorbate, so that a negative one means binding. It has no zero-point, thermal or spin–orbit term.", "method": "Plane-wave PAW DFT, with a dipole correction and Gaussian smearing of 0.2 eV, extrapolated to none. r²SCAN+rVV10 relaxed the slabs at a cutoff of 570 eV with a shifted 2×2 mesh, and their energies are single points with a shifted 3×3 mesh. rev-vdW-DF2 and vdW-DF2 each relaxed the lowest structure and its references again, with no search of its own (so a looser form may be lower in it) and with the slab scaled to its own lattice, at 510 eV (570 for vdW-DF2). The free adsorbate is in a box, at Γ with 0.01 eV of smearing. The DFT code's cutoffs are the middle of a smooth edge, and its single points have its search for lower electronic states. The slab's runs have no spin.", "slab": "The slab was cut from the bulk crystal, with 4 atomic layers. The lowest 2 are held at the bulk's places. Its cell has 64 Ru and 4 O, and one adsorbate on one side, which is 0.99 per nm².", "search": "The learned potential PET-MAD with D3 and another learned potential proposed poses from 208 starts and 48 further moves. DFT took a few steps in 10 trials, and went on to relax 4. The search was for the whole molecule, and didn't look for its reactions, whose products may lie much lower. Starts were put in contact, so a barrier may lie between the gas and a structure here.", "known_errors": "This sort of face wasn't checked against measurements. On others r²SCAN+rVV10 mostly bound small adsorbates too strongly, with mean errors of 23% for atoms, radicals and CO on bare metals, 31% for other molecules there and 41% on bare conducting compounds. Against the RPA on its own structures, on Cu, Ru, Mo and TiN, r²SCAN+rVV10 bound molecules more strongly by 0.42 eV on average (44%, in 38 cases), and atoms and radicals by 0.45 eV (12%, in 17). rev-vdW-DF2 did so by 21% and 13%. In 70 random cases, two searches that were at least as thorough as this one differed by over 0.05 eV in five (by up to 1.2 eV, or about 50%), and in a sixth only one of them found a minimum with the molecule whole. So a lower structure is missed in a few per cent or more. In 25 cases, 1.3 to 2 times the area moved the energy by 0.02 eV on average (1%), and 0.19 at most. On ten metallic faces two more held layers moved CO's and O's energies by 0.06 eV on average (2%), and by 0.13 at most.", "adsorption_energy_eV": {"r²SCAN+rVV10": -1.58, "rev-vdW-DF2": -1.1, "vdW-DF2": -1.05}, "agreement": "The 3 functionals agree on the sign. They span 0.53 eV, or 34% of r²SCAN+rVV10's value.", "log10_of_the_desorption_rate_per_s": {"about": "Only an estimate, which takes the binding energy for the barrier. Its prefactor of 1e16 per second is assumed, and could be off by two or three powers of ten. Each 0.1 eV of error in the energy is about another, and r²SCAN+rVV10 mostly binds too strongly, so the true rate is probably higher, and may lie outside the range. A reaction may come first.", "150 °C": {"r²SCAN+rVV10": -3, "range_over_the_functionals": [-3, 3]}, "300 °C": {"r²SCAN+rVV10": 2, "range_over_the_functionals": [2, 7]}}, "in_r²SCAN+rVV10": {"geometry": {"about": "A bond here is a distance within 0.4 Å of the sum of two covalent radii, or 0.3 Å with H.", "binding": "Its Hf is bonded to 1 O of the surface; 2 of its F are each bonded to 1 Ru of the surface.", "bonds_to_the_surface": {"adsorbate Hf (which had bonds to 4 F) to surface O (which had bonds to 3 Ru)": {"ang": [2.17], "bond_index_ICOBI": [0.45]}, "adsorbate F (which had bonds to 1 Hf) to surface Ru": {"ang": [2.36, 2.36], "bond_index_ICOBI": [0.13, 0.13]}}, "height_of_its_lowest_F_over_the_outermost_O_ang": 1.07, "its_most_changed_bonds_free_and_adsorbed_ang": {"Hf–F": [[1.886, 2.029], [1.886, 2.028], [1.886, 1.9], [1.886, 1.885]]}, "largest_move_in_the_slab_but_for_H_ang": {"Ru": 0.14}, "shortest_distance_to_its_periodic_images_ang": 6.88}, "parts_of_the_energy_eV": {"straining_the_slab": 0.3, "straining_the_adsorbate": 1.04, "joining_the_two_in_those_shapes": -2.92}, "rVV10's_term_within_the_whole_eV": -0.46, "bader_charges_e": {"net_on_the_adsorbate's_atoms": -0.13, "at_its_closest_bonds_before_and_after": {"adsorbate Hf (which had bonds to 4 F)": [2.78, 2.75], "surface O (which had bonds to 3 Ru)": [-0.93, -1.09], "adsorbate F (which had bonds to 1 Hf)": [-0.69, -0.75], "surface Ru": [-0.01, 0.14]}}, "dipole_of_the_free_adsorbate_debye": 0.01, "work_function_clean_and_covered_eV": [5.29, 5.89], "d_band_centre_of_the_clean_site_from_the_fermi_level_eV": {"Ru": -1.64}, "vibrations": {"about": "Harmonic and unscaled. The slab is fixed but for atoms bonded to the adsorbate (unless 6.5 or more times as heavy as their partner), so some modes are partly the slab's. The zero-point change is with all of it fixed. The adsorbed list has only modes with over 12% of their kinetic energy on the adsorbate, so it may lack the Hf–O stretching against the surface, in which mostly the slab's lighter atom moves. Modes against the surface are rough, and those under 100 cm⁻¹ aren't listed.", "free_per_cm": [682, 663, 661, 661, 173, 173, 164, 163, 163], "adsorbed_per_cm": [656, 638, 526, 432, 425, 385, 261, 220, 197, 185, 175, 169, 161, 116], "change_of_zero_point_energy_on_adsorption_eV": 0.01}, "other_relaxed_structures": [{"binding": "Its Hf is bonded to 1 O of the surface; 1 of its F is bonded to 1 Ru of the surface.", "closest_bonds": ["adsorbate Hf (which had bonds to 4 F) to surface O (which had bonds to 3 Ru), 2.22 Å", "adsorbate F (which had bonds to 1 Hf) to surface Ru, 2.21 Å"], "energy_from_the_same_zero_eV": -1.45}], "structure": {"about": "In Å, from the slab's nearest atom, with z along the outward normal.", "cell_ang": [[10.788, 0.0, 0.0], [-5.394, 9.343, 0.0], [0.0, 0.0, 28.0]], "adsorbate": ["Hf -1.34 -0.77 1.52", "F -2.92 -1.68 2.04", "F -2.31 0.93 0.98", "F -0.36 -2.46 0.98", "F -0.41 -0.23 3.08"], "nearest_atoms_of_the_slab": ["O 0.00 0.00 0.00", "Ru -2.64 1.54 -1.27", "Ru 0.01 -3.05 -1.27", "Ru -1.37 -0.79 -1.37", "Ru -3.94 -0.81 -1.24", "Ru -2.68 -3.00 -1.25", "Ru 0.04 1.66 -1.24", "Ru 1.46 -0.80 -1.24", "O -5.35 0.01 -0.12", "O -2.67 -4.64 -0.12", "Ru -1.23 3.87 -1.22", "Ru 2.73 -3.00 -1.23", "Ru -5.37 1.67 -1.23", "Ru -1.23 -5.48 -1.22"]}}, "as_the_other_functionals_relaxed_it": {"rev-vdW-DF2": {"lattice_longer_by_percent": 0.5, "bond_from_its_Hf_to_O_ang": 2.2}, "vdW-DF2": {"lattice_longer_by_percent": 3.6, "binding": "Its Hf is bonded to 1 O of the surface; 1 of its F is bonded to 1 Ru of the surface.", "bond_from_its_Hf_to_O_ang": 2.28}}, "orbital_levels_from_the_vacuum_eV": {"about": "An empty level within 1.2 eV of the vacuum is left out.", "r²SCAN+rVV10": {"free_adsorbate": {"highest_filled": -10.6, "lowest_empty": -1.22}}}, "runs_below": "They are those on the slab with its adsorbate, and any that ran out of memory. The references' had like inputs, and are left out with their warnings. The first steps were stopped after six on purpose, which the DFT code can call a failure.", "run_times": ["relaxations with a learned potential, and not DFT (73 atoms): 16 s on one shared H100.", "search for poses with the learned potential PET-MAD-S 1.6.0 and D3 (73 atoms): 752 s on 16 vCPUs (AMD EPYC).", "r²SCAN+rVV10 first steps from several poses in the DFT code, 3 runs (73 atoms): 461 to 991 s each on 8 vCPUs (AMD EPYC).", "r²SCAN+rVV10 relaxation, 2 runs (73 atoms): 221 to 263 s each on 8 vCPUs (AMD EPYC).", "r²SCAN+rVV10 forces at displaced structures, for vibrations, in the DFT code (73 atoms): 3,178 s on 8 vCPUs (AMD EPYC).", "run in the DFT code that needed more memory: 676 s on 8 vCPUs (AMD EPYC).", "r²SCAN+rVV10 single point (73 atoms): 499 s on 16 vCPUs (AMD EPYC).", "r²SCAN+rVV10 single point (73 atoms): 477 s on 8 vCPUs (AMD EPYC).", "rev-vdW-DF2 relaxation (73 atoms): 149 s on 8 vCPUs (AMD EPYC).", "rev-vdW-DF2 single point (73 atoms): 123 s on 8 vCPUs (AMD EPYC).", "vdW-DF2 relaxation (73 atoms): 458 s on 8 vCPUs (AMD EPYC).", "vdW-DF2 single point (73 atoms): 155 s on 8 vCPUs (AMD EPYC)."]}